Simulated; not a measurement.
{"series": "Wet etching by H₂O₂, as an oxidant, with 3 further water molecules: SiH₂ in a ring of SiH₂", "what_changes": "the ring's size", "about": "These values are gathered from the members' own records, and the series may have further members that aren't given here. A pair of members is compared in the methods that have both. The methods disagree on it if two put it in opposite orders, each by more than any stated margin, and it's otherwise too close to tell if one is within that margin. Signs are counted likewise. A percentage is null where the mean size is within the margin. Agreement between methods doesn't show that they're right.", "quantities": [{"quantity": "the free-energy barrier at 25 °C, in kJ/mol, as the largest rise from the separate reactants, their complex or an intermediate", "methods_and_checks": ["Each cluster is a free molecule, whose name gives the bond that breaks after a dash, or as atoms 1 and 2 of its SMILES, and one step's rate isn't a film's etch rate. The functionals' values are def2-TZVPD single points by PySCF 2.15.1, in SMD water unless another continuum is named, on B3LYP-D4's structures, which a learned potential proposed, and with B3LYP-D4's vibrations. Any CCSD(T) is Psi4 1.11's DLPNO, with MP2's correction to the basis limit and ωB97M-V's solvation. The separate reactants are the cluster alone, and the etchant with its waters, each at 1 mol/L but for water, which is pure. Every method's barrier is along the path whose top is the lowest found by ωB97M-V, though it may start from a minimum beside that path, and every method's highest free energy is on that same path, which needn't be the lowest by the other methods. These calculations missed their check against measurements. ωB97M-V's barriers are 13 kJ/mol (17%) off on average for molecules in water, and order 49 of 53 clearly different pairs rightly, but its differences are about as far off as the measured ones are large. Against films' etch rates it's 27 kJ/mol (30%) off for Si, Ge and their compounds, and 44 (54%) too low for metals' oxides. It orders only 24 of 35 clear pairs of films rightly, and wrongly makes nitride faster than silica in dilute HF, and Ge slower than Si in H₂O₂.", "In our oxidations by peroxides, ωB97M-V is on average 14 kJ/mol (about 12% of the barrier) above CCSD(T) at 100 highest saddles whose O–O is over 1.7 Å, by up to 49, but on average level with it at 292 shorter ones. So a barrier with a long O–O is probably too high, and its choice between two mechanisms with unlike O–O lengths is unreliable.", "The products' complex is the lowest oxidised form that was found, which may lie further steps beyond the last saddle."], "members": [{"member": "SiH₂–SiH₂ in the ring SiH₂(SiH₂)₃", "note": "Oxidation in one step.", "ωB97M-V": 116.2, "PBE0-D3(BJ)": 99.4, "r²SCAN-D4": 66.6, "LC-ωPBE-D3(BJ)": 137.2, "CCSD(T)": 114.7, "ωB97M-V in C-PCM": 125.0}, {"member": "SiH₂–SiH₂ in the ring SiH₂(SiH₂)₄", "note": "Oxidation in several steps.", "ωB97M-V": 131.7, "PBE0-D3(BJ)": 117.3, "r²SCAN-D4": 84.8, "LC-ωPBE-D3(BJ)": 153.4, "ωB97M-V in C-PCM": 139.7}, {"member": "SiH₂–SiH₂ in the ring SiH₂(SiH₂)₅", "note": "Oxidation in several steps.", "ωB97M-V": 128.7, "PBE0-D3(BJ)": 114.6, "r²SCAN-D4": 89.5, "LC-ωPBE-D3(BJ)": 150.3, "ωB97M-V in C-PCM": 140.1}], "agreement": {"margin": 4.0, "all methods": {"on_each_member's_sign": {"agree": 3, "disagree": 0}, "on_each_pair's_order": {"agree": 2, "disagree": 0, "too_close_to_tell": 1}}, "PBE0-D3(BJ) against ωB97M-V": {"on_each_member's_sign": {"agree": 3, "disagree": 0}, "on_each_pair's_order": {"agree": 2, "disagree": 0, "too_close_to_tell": 1}, "mean_difference": -15.1, "mean_absolute_difference_as_percent_of_the_mean_size": 12.0, "mean_absolute_difference_in_changes_between_members_as_percent_of_their_mean_size": 17.4}, "r²SCAN-D4 against ωB97M-V": {"on_each_member's_sign": {"agree": 3, "disagree": 0}, "on_each_pair's_order": {"agree": 2, "disagree": 0, "too_close_to_tell": 1}, "mean_difference": -45.2, "mean_absolute_difference_as_percent_of_the_mean_size": 36.0, "mean_absolute_difference_in_changes_between_members_as_percent_of_their_mean_size": 67.1}, "LC-ωPBE-D3(BJ) against ωB97M-V": {"on_each_member's_sign": {"agree": 3, "disagree": 0}, "on_each_pair's_order": {"agree": 2, "disagree": 0, "too_close_to_tell": 1}, "mean_difference": 21.4, "mean_absolute_difference_as_percent_of_the_mean_size": 17.1, "mean_absolute_difference_in_changes_between_members_as_percent_of_their_mean_size": 4.5}, "ωB97M-V in C-PCM against ωB97M-V": {"on_each_member's_sign": {"agree": 3, "disagree": 0}, "on_each_pair's_order": {"agree": 2, "disagree": 0, "too_close_to_tell": 1}, "mean_difference": 9.4, "mean_absolute_difference_as_percent_of_the_mean_size": 7.5, "mean_absolute_difference_in_changes_between_members_as_percent_of_their_mean_size": 21.9}}}, {"quantity": "the path's highest free energy above the separate reactants at 25 °C, in kJ/mol", "methods_and_checks": ["Each cluster is a free molecule, whose name gives the bond that breaks after a dash, or as atoms 1 and 2 of its SMILES, and one step's rate isn't a film's etch rate. The functionals' values are def2-TZVPD single points by PySCF 2.15.1, in SMD water unless another continuum is named, on B3LYP-D4's structures, which a learned potential proposed, and with B3LYP-D4's vibrations. Any CCSD(T) is Psi4 1.11's DLPNO, with MP2's correction to the basis limit and ωB97M-V's solvation. The separate reactants are the cluster alone, and the etchant with its waters, each at 1 mol/L but for water, which is pure. Every method's barrier is along the path whose top is the lowest found by ωB97M-V, though it may start from a minimum beside that path, and every method's highest free energy is on that same path, which needn't be the lowest by the other methods. These calculations missed their check against measurements. ωB97M-V's barriers are 13 kJ/mol (17%) off on average for molecules in water, and order 49 of 53 clearly different pairs rightly, but its differences are about as far off as the measured ones are large. Against films' etch rates it's 27 kJ/mol (30%) off for Si, Ge and their compounds, and 44 (54%) too low for metals' oxides. It orders only 24 of 35 clear pairs of films rightly, and wrongly makes nitride faster than silica in dilute HF, and Ge slower than Si in H₂O₂.", "In our oxidations by peroxides, ωB97M-V is on average 14 kJ/mol (about 12% of the barrier) above CCSD(T) at 100 highest saddles whose O–O is over 1.7 Å, by up to 49, but on average level with it at 292 shorter ones. So a barrier with a long O–O is probably too high, and its choice between two mechanisms with unlike O–O lengths is unreliable.", "The products' complex is the lowest oxidised form that was found, which may lie further steps beyond the last saddle."], "members": [{"member": "SiH₂–SiH₂ in the ring SiH₂(SiH₂)₃", "ωB97M-V": 116.2, "PBE0-D3(BJ)": 99.4, "r²SCAN-D4": 66.6, "LC-ωPBE-D3(BJ)": 137.2, "CCSD(T)": 114.7, "ωB97M-V in C-PCM": 125.0}, {"member": "SiH₂–SiH₂ in the ring SiH₂(SiH₂)₄", "ωB97M-V": 131.7, "PBE0-D3(BJ)": 117.3, "r²SCAN-D4": 84.8, "LC-ωPBE-D3(BJ)": 153.4, "ωB97M-V in C-PCM": 139.7}, {"member": "SiH₂–SiH₂ in the ring SiH₂(SiH₂)₅", "ωB97M-V": 128.7, "PBE0-D3(BJ)": 114.6, "r²SCAN-D4": 89.5, "LC-ωPBE-D3(BJ)": 150.3, "ωB97M-V in C-PCM": 140.1}], "agreement": {"margin": 4.0, "all methods": {"on_each_member's_sign": {"agree": 3, "disagree": 0}, "on_each_pair's_order": {"agree": 2, "disagree": 0, "too_close_to_tell": 1}}, "PBE0-D3(BJ) against ωB97M-V": {"on_each_member's_sign": {"agree": 3, "disagree": 0}, "on_each_pair's_order": {"agree": 2, "disagree": 0, "too_close_to_tell": 1}, "mean_difference": -15.1, "mean_absolute_difference_as_percent_of_the_mean_size": 12.0, "mean_absolute_difference_in_changes_between_members_as_percent_of_their_mean_size": 17.4}, "r²SCAN-D4 against ωB97M-V": {"on_each_member's_sign": {"agree": 3, "disagree": 0}, "on_each_pair's_order": {"agree": 2, "disagree": 0, "too_close_to_tell": 1}, "mean_difference": -45.2, "mean_absolute_difference_as_percent_of_the_mean_size": 36.0, "mean_absolute_difference_in_changes_between_members_as_percent_of_their_mean_size": 67.1}, "LC-ωPBE-D3(BJ) against ωB97M-V": {"on_each_member's_sign": {"agree": 3, "disagree": 0}, "on_each_pair's_order": {"agree": 2, "disagree": 0, "too_close_to_tell": 1}, "mean_difference": 21.4, "mean_absolute_difference_as_percent_of_the_mean_size": 17.1, "mean_absolute_difference_in_changes_between_members_as_percent_of_their_mean_size": 4.5}, "ωB97M-V in C-PCM against ωB97M-V": {"on_each_member's_sign": {"agree": 3, "disagree": 0}, "on_each_pair's_order": {"agree": 2, "disagree": 0, "too_close_to_tell": 1}, "mean_difference": 9.4, "mean_absolute_difference_as_percent_of_the_mean_size": 7.5, "mean_absolute_difference_in_changes_between_members_as_percent_of_their_mean_size": 21.9}}}, {"quantity": "the free energy of the whole reaction with the neutral reagent, between separate molecules with no explicit water at 25 °C, in kJ/mol", "methods_and_checks": ["Each cluster is a free molecule, whose name gives the bond that breaks after a dash, or as atoms 1 and 2 of its SMILES, and one step's rate isn't a film's etch rate. The functionals' values are def2-TZVPD single points by PySCF 2.15.1, in SMD water unless another continuum is named, on B3LYP-D4's structures, which a learned potential proposed, and with B3LYP-D4's vibrations. Any CCSD(T) is Psi4 1.11's DLPNO, with MP2's correction to the basis limit and ωB97M-V's solvation. The separate reactants are the cluster alone, and the etchant with its waters, each at 1 mol/L but for water, which is pure.", "Against eight measured equilibria, ωB97M-V's net reactions are 28 kJ/mol (109%) too favourable for the four in which HF replaces a borate's OH, and 6 (47%) off on average for the rest."], "members": [{"member": "SiH₂–SiH₂ in the ring SiH₂(SiH₂)₃", "ωB97M-V": -518.7, "PBE0-D3(BJ)": -493.6, "r²SCAN-D4": -507.1, "LC-ωPBE-D3(BJ)": -512.4, "CCSD(T)": -527.1, "ωB97M-V in C-PCM": -520.2}, {"member": "SiH₂–SiH₂ in the ring SiH₂(SiH₂)₄", "ωB97M-V": -487.4, "PBE0-D3(BJ)": -461.3, "r²SCAN-D4": -475.5, "LC-ωPBE-D3(BJ)": -477.9, "CCSD(T)": -494.4, "ωB97M-V in C-PCM": -489.5}, {"member": "SiH₂–SiH₂ in the ring SiH₂(SiH₂)₅", "ωB97M-V": -477.0, "PBE0-D3(BJ)": -450.8, "r²SCAN-D4": -464.4, "LC-ωPBE-D3(BJ)": -465.8, "CCSD(T)": -483.4, "ωB97M-V in C-PCM": -479.1}], "agreement": {"margin": 4.0, "all methods": {"on_each_member's_sign": {"agree": 3, "disagree": 0}, "on_each_pair's_order": {"agree": 3, "disagree": 0}}, "PBE0-D3(BJ) against ωB97M-V": {"on_each_member's_sign": {"agree": 3, "disagree": 0}, "on_each_pair's_order": {"agree": 3, "disagree": 0}, "mean_difference": 25.8, "mean_absolute_difference_as_percent_of_the_mean_size": 5.2, "mean_absolute_difference_in_changes_between_members_as_percent_of_their_mean_size": 2.6}, "r²SCAN-D4 against ωB97M-V": {"on_each_member's_sign": {"agree": 3, "disagree": 0}, "on_each_pair's_order": {"agree": 3, "disagree": 0}, "mean_difference": 12.0, "mean_absolute_difference_as_percent_of_the_mean_size": 2.4, "mean_absolute_difference_in_changes_between_members_as_percent_of_their_mean_size": 2.4}, "LC-ωPBE-D3(BJ) against ωB97M-V": {"on_each_member's_sign": {"agree": 3, "disagree": 0}, "on_each_pair's_order": {"agree": 3, "disagree": 0}, "mean_difference": 9.0, "mean_absolute_difference_as_percent_of_the_mean_size": 1.8, "mean_absolute_difference_in_changes_between_members_as_percent_of_their_mean_size": 11.8}, "CCSD(T) against ωB97M-V": {"on_each_member's_sign": {"agree": 3, "disagree": 0}, "on_each_pair's_order": {"agree": 3, "disagree": 0}, "mean_difference": -7.27, "mean_absolute_difference_as_percent_of_the_mean_size": 1.5, "mean_absolute_difference_in_changes_between_members_as_percent_of_their_mean_size": 4.8}, "ωB97M-V in C-PCM against ωB97M-V": {"on_each_member's_sign": {"agree": 3, "disagree": 0}, "on_each_pair's_order": {"agree": 3, "disagree": 0}, "mean_difference": -1.9, "mean_absolute_difference_as_percent_of_the_mean_size": 0.4, "mean_absolute_difference_in_changes_between_members_as_percent_of_their_mean_size": 1.4}}}]}